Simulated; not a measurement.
{"formula": "Sr2CuTeO6", "space_group": "I4/m", "property": "band gap and magnetic moments under pressure", "method": {"name": "r²SCAN, from cells of slightly less and more volume with the shape and atoms relaxed, at 0 K", "program": "dft", "known_error": "In our tests of r²SCAN on nine mostly stiff crystals without moments, the gap's dE/d ln V was on average 1.0 eV from the measured one and its dE/dP 7 meV per GPa, though a soft crystal's error per GPa can be many times that, and those tests say nothing of a magnet's slopes."}, "notes": ["The slopes leave out spin–orbit coupling, which can change them.", "The remaining notes are on the crystal's structure and ground state.", "r²SCAN can choose the wrong magnetic order, or give one to a crystal that really has none."], "caution": "Some of these results are doubtful; see the notes after them.", "structure": {"cell": {"a": 5.415, "c": 8.564}, "sites": [["Sr", "4d", 0, 0.5, 0.25], ["Cu", "2a", 0, 0, 0], ["Te", "2b", 0, 0, 0.5], ["O", "4e", 0, 0, 0.2762], ["O", "8h", 0.2017, 0.3025, 0]], "relaxed_in": "r²SCAN", "starting_structure": "a measured one from the Crystallography Open Database"}, "values": {"gap_slope_with_pressure_meV_per_GPa": null, "gap_slope_with_log_volume_eV": null, "least_direct_gap_slope_with_log_volume_eV": 2.09, "log_moment_slope_with_log_volume": 0.06, "hydrostatic_bulk_modulus_GPa": 129}, "ground_state": {"method": "r²SCAN", "program": "dft", "energy_above_hull_meV_per_atom": 0, "band_gap_eV": 1.16, "band_gap_with_spin_orbit_eV": 1.15, "magnetic_order": "antiferromagnetic"}, "notes_on_the_results": {"notes": ["With 2% less and more volume (steps of 0.02 in ln V), and the shape and atoms relaxed, in the same magnetic order, the pressure changes by +2.73 and −2.45 GPa, which is a bulk modulus of 129 GPa. Each 1% of volume changes a by 0.22% and c by 0.55%.", "The r²SCAN gap changes by −48 meV when squeezed and by +38 meV when stretched. Those make no single slope. The squeezed side alone gives a dE/d ln V of 2.38 eV and the stretched side 1.90, and neither counts as a result.", "The least direct gap changes by −45 meV when squeezed and by +39 meV when stretched, so its dE/d ln V is 2.09 eV and its dE/dP is −16.2 meV per GPa.", "The integral of the spin density's size, which is 0.10 μB per atom, changes by −0.12% when squeezed and by +0.12% when stretched, so d ln m/d ln V is 0.06.", "The remaining notes are on the crystal's structure and ground state.", "Without a U, the gap in r²SCAN of a compound with moments on an open d shell can be several times too narrow."]}, "run_times": {"this_property": ["r²SCAN relaxation in a fixed cell, 7 runs (20 atoms, 150 k-points, spin-polarised): from 14 s (2 steps) to 34 s (4 steps) on 16 vCPUs (AMD EPYC), summing to 2.7 min.", "r²SCAN single point with band energies, 3 runs (20 atoms, 150 k-points, bands at 54 k-points, spin-polarised): 15 to 30 s each on 16 vCPUs (AMD EPYC), summing to 66 s.", "Together these used 61 vCPU-minutes."]}}